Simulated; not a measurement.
{"series": "P in place of Ni at the grain boundaries of NiAl (CsCl type)", "what_changes": "the boundary", "about": "These values are gathered from the members' own records, and the series may have further members that aren't given here. A pair of members is compared in the methods that have both. The methods disagree on it if two put it in opposite orders, each by more than any stated margin, and it's otherwise too close to tell if one is within that margin. Signs are counted likewise. A percentage is null where the mean size is within the margin. Agreement between methods doesn't show that they're right.", "quantities": [{"quantity": "segregation energy, in eV: the guest's lowest form at the boundary less its lowest in the bulk, so negative where it's bound", "methods_and_checks": ["r²SCAN relaxations, from a learned potential's search, with the other methods as single points on those structures, scaled to their own lattices. They're at 0 K, with one guest in a small periodic cell. A guest is kept to its named sort of site, in the bulk too, though it may prefer another. In our tests on 6 cases in conducting compounds, twice the area moved the lowest segregation energy by 0.03 eV on average (3% of the mean size, and at most 0.05 eV), and the change in the work of separation by 0.02 eV on average (2% of the mean size, and at most 0.03 eV). Harder searches on other potentials found a form over 0.05 eV lower, in the bulk or at the boundary, in 1 of 20 random cases, and on the faces in 1 of 20. The wider cells were of NiAl, RuAl and TiN, the searches were in those, ZrN and TaN, and neither had a silicide or an antisite. Too few measurements could be compared to pass or fail our segregation energies in conducting compounds. Against the only one, a loosely measured free energy in NiAl, r²SCAN bound the guest too strongly, by 438% of the measured size."], "members": [{"member": "Σ3 (112)[1-10] symmetric tilt boundary", "r²SCAN": -0.8, "PBEsol": -0.76, "RPBE": -0.69}, {"member": "Σ3 (111)[1-10] symmetric tilt boundary", "r²SCAN": -1.48, "PBEsol": -1.34, "RPBE": -1.26}, {"member": "Σ7 (321)[-111] symmetric tilt boundary", "r²SCAN": -1.65, "PBEsol": -1.49, "RPBE": -1.39}, {"member": "Σ5 (210)[001] symmetric tilt boundary", "r²SCAN": -1.49, "PBEsol": -1.38, "RPBE": -1.26}, {"member": "Σ9 (221)[1-10] symmetric tilt boundary", "r²SCAN": -1.77, "PBEsol": -1.58, "RPBE": -1.46}, {"member": "Σ5 (310)[001] symmetric tilt boundary", "r²SCAN": -2.16, "PBEsol": -1.93, "RPBE": -1.79}], "agreement": {"margin": 0.05, "all methods": {"on_each_member's_sign": {"agree": 6, "disagree": 0}, "on_each_pair's_order": {"agree": 14, "disagree": 0, "too_close_to_tell": 1}}, "PBEsol against r²SCAN": {"on_each_member's_sign": {"agree": 6, "disagree": 0}, "on_each_pair's_order": {"agree": 14, "disagree": 0, "too_close_to_tell": 1}, "mean_difference": 0.145, "mean_absolute_difference_as_percent_of_the_mean_size": 9.3, "mean_absolute_difference_in_changes_between_members_as_percent_of_their_mean_size": 15.5}, "RPBE against r²SCAN": {"on_each_member's_sign": {"agree": 6, "disagree": 0}, "on_each_pair's_order": {"agree": 14, "disagree": 0, "too_close_to_tell": 1}, "mean_difference": 0.25, "mean_absolute_difference_as_percent_of_the_mean_size": 16.0, "mean_absolute_difference_in_changes_between_members_as_percent_of_their_mean_size": 20.4}}}, {"quantity": "change in the ideal work of separation, in eV for each guest, when the boundary is parted into two free faces, with the guest in its lowest form on or just under either face", "methods_and_checks": ["r²SCAN relaxations, from a learned potential's search, with the other methods as single points on those structures, scaled to their own lattices. They're at 0 K, with one guest in a small periodic cell. A guest is kept to its named sort of site, in the bulk too, though it may prefer another. In our tests on 6 cases in conducting compounds, twice the area moved the lowest segregation energy by 0.03 eV on average (3% of the mean size, and at most 0.05 eV), and the change in the work of separation by 0.02 eV on average (2% of the mean size, and at most 0.03 eV). Harder searches on other potentials found a form over 0.05 eV lower, in the bulk or at the boundary, in 1 of 20 random cases, and on the faces in 1 of 20. The wider cells were of NiAl, RuAl and TiN, the searches were in those, ZrN and TaN, and neither had a silicide or an antisite. Too few measurements could be compared to pass or fail our changes to cohesion in conducting compounds. r²SCAN had the right sign for 0 of 2 guests that mechanical tests find to strengthen NiAl's boundaries, or for 2 of 2 with the guest left where the cut finds it. No other compound was checked."], "members": [{"member": "Σ3 (112)[1-10] symmetric tilt boundary", "r²SCAN": -2.57, "PBEsol": -2.32, "RPBE": -2.09}, {"member": "Σ3 (111)[1-10] symmetric tilt boundary", "note": "So its faces are metastable, and the value of a guest that disturbs them is unsure by up to about 0.7 eV.", "r²SCAN": -2.5, "PBEsol": -2.32, "RPBE": -2.09}, {"member": "Σ7 (321)[-111] symmetric tilt boundary", "r²SCAN": -1.11, "PBEsol": -0.94, "RPBE": -0.96}, {"member": "Σ5 (210)[001] symmetric tilt boundary", "note": "In r²SCAN, on the faces, the cell without the guest is magnetic, which may be an artefact.", "r²SCAN": -2.24, "PBEsol": -2.03, "RPBE": -1.86}, {"member": "Σ9 (221)[1-10] symmetric tilt boundary", "r²SCAN": -2.18, "PBEsol": -1.97, "RPBE": -1.87}, {"member": "Σ5 (310)[001] symmetric tilt boundary", "note": "In r²SCAN, on the faces, the cell without the guest is magnetic, which may be an artefact.", "r²SCAN": -1.41, "PBEsol": -1.33, "RPBE": -1.22}], "agreement": {"margin": 0.05, "all methods": {"on_each_member's_sign": {"agree": 6, "disagree": 0}, "on_each_pair's_order": {"agree": 13, "disagree": 0, "too_close_to_tell": 2}}, "PBEsol against r²SCAN": {"on_each_member's_sign": {"agree": 6, "disagree": 0}, "on_each_pair's_order": {"agree": 14, "disagree": 0, "too_close_to_tell": 1}, "mean_difference": 0.183, "mean_absolute_difference_as_percent_of_the_mean_size": 9.2, "mean_absolute_difference_in_changes_between_members_as_percent_of_their_mean_size": 9.4}, "RPBE against r²SCAN": {"on_each_member's_sign": {"agree": 6, "disagree": 0}, "on_each_pair's_order": {"agree": 13, "disagree": 0, "too_close_to_tell": 2}, "mean_difference": 0.32, "mean_absolute_difference_as_percent_of_the_mean_size": 16.0, "mean_absolute_difference_in_changes_between_members_as_percent_of_their_mean_size": 22.4}}}]}